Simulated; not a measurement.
{"film": "amorphous In–Zn oxide (In:Zn = 1:2)", "defect": "one added H", "series": "Added H atoms in amorphous In–Zn oxide (In:Zn = 1:2), from site to site", "method": "Plane-wave PAW DFT in our DFT code, at the one k-point (¼, ¼, ¼) and at the film's own fixed lattice. r²SCAN found the structures, with the middle of a smooth cutoff at 330 eV in the searches and then at 540 eV. HSE06, DD-PBE0 and HISS are single points at those structures, at 510 eV. DD-PBE0 has 1/ε∞ = 0.249 of exact exchange, by the film's calculated ε∞, and HISS is a double range-separated hybrid. An even number of electrons was relaxed without spin, and then tested for a lower magnetic state in r²SCAN, but in the hybrids only at saddles with a narrow gap. \"HSE06, relaxed\" is no single point, but has each structure converged again in HSE06. At each charge DFT relaxed starting structures about the site, and for a full shell that stayed there a learned potential proposed more. The lowest form at the site was taken, which needn't be the lowest in the cell. Where hops were searched, it then settled, step by step, into any lower minimum that it reaches with its electrons kept, either over less than 0.2 eV or, if that minimum is no hop away, by a way no higher than its lowest hop. Values are for the settled form unless they say otherwise. H was searched throughout one sphere, of radius 3.5 Å about an O, so its forms lie at different places. At +1 it's a hydroxyl. At −1 it was searched as H⁻ on metal, and separately as a hydroxyl beside two electrons that metals trap within 4.2 Å of the H, and a level takes the lower of those in each method unless it says otherwise. That second search mostly began by drawing two metals together as the O between them made way. It had no learned potential, hops or settling, so how fast its form arises is unknown, and charge 0 wasn't started from it. A formation energy has the Fermi level at the conduction edge, counts O from ½O₂ and H from ½H₂ at rest, and has Kumagai and Oba's correction for a charge's images. A level (q/q′) is the Fermi level at which those charges tie. Levels are counted from the same method's conduction edge in the perfect cell, with its atoms at rest, so a negative one is in the gap and a positive one in the band. That edge is at Γ, from a 2×2×2 mesh. Electrons that spread over more than a quarter of the atoms are the band's, and give no value. Atoms' shares and charges, lengths and harmonic wavenumbers are r²SCAN's. A free energy adds the ideal gas and three modes for each atom that comes or goes, and no other change in the film's vibrations or edges. To see whether the glass itself had relaxed, each full shell's form was undone, with any missing O put back in the best of up to 25 holes. A form one hop away wasn't, and may include such a gain. It's the end of one of the lowest few hops, and others may end lower. In, Ga and Zn count as bonded to O within 2.65, 2.35 and 2.5 Å, and to H within 2.45, 2.2 and 2.25. A bond to O is broken or made if it passes that by 0.15 Å on both sides. Coordinates are in Å from the O, the vacant site, the H or the middle of two H.", "film's_making": "The film is modelled by 7 cubic, periodic and stoichiometric cells of 156 atoms, with no surface and no hydrogen of their own. A learned potential cooled each from a melt, at 10 K/ps from 1,900 to 700 K, at no pressure. 1 more of this film's cells was dropped for beginning to crystallise. r²SCAN relaxed the cells to zero pressure, though a cube keeps a shear stress of about 1 GPa, and aged them: it put a vacancy (neutral, and +2) or a proton at each O, or a hydride beside each metal atom, relaxed, undid that and relaxed again, and kept any form that was over 0.04 eV lower with no O–O or metal–metal bond. A wider search can still find lower ones. A sputtered or ALD film isn't made so, and its structure may differ.", "known_errors": "At 34 sites r²SCAN's search was repeated with twice the effort and another seed. Of their 60 forms, 49 kept their energy within 0.05 eV. Seven came out lower, by up to 0.4 eV (about 30% of r²SCAN's gap), and four higher, by up to 0.75. Forms in five compositions were relaxed again in cells eight times as large, in r²SCAN at the lower cutoff and with no new search. Some bare vacancies then gave their electrons to the band, and fell by 0.4 to 1.5 eV (30% of r²SCAN's gap or more), so the small cell can hold forms that a film wouldn't. They were all three neutral ones whose filled level lay within 0.3 eV of the conduction edge, three of 13 from there to 0.7, and seven of nine at +1 within 0.6, but none of 13 deeper forms. With electrons kept at the defect, 39 levels moved by 0.05 eV (root mean square; 4% of that gap), and 81 formation energies by 0.06, but 20 others, in which more than five atoms move over 0.5 Å, by 0.18 (15%). At the same structures, 16 r²SCAN levels differed in VASP by 0.04 eV, and 40 formation energies by 0.07 (root mean squares; 3 and 5% of the gap). From each method's conduction edge, 29 levels lay on average 0.57 eV higher in r²SCAN than in the RPA with G₀W₀'s edge, and 0.40 higher in HSE06 (19 and 14% of G₀W₀'s gap). DD-PBE0's and HISS's differed from the RPA's by 2 and 5% of it (root mean squares), though their gaps are 17% wider. Those tests were made before the hydroxyl was searched at −1. With about twice the starts its energy stayed within 0.05 eV at 17 of 24 sites, fell at six, by up to 0.3 eV (about 25% of r²SCAN's gap), and rose at one, by 0.4. A site then also starts from the whole cell's other minima, which lowered about one in eight, by a median of 0.3 eV and up to 1.2. Others may be missed by as much. In cells eight times as large, 20 forms with two electrons trapped beside one H were relaxed again too. Five of the nine whose filled level lay over r²SCAN's conduction edge or within 0.3 eV of it gave them to the band, but none of 11 deeper ones. With their electrons kept, their levels moved by 0.05 eV (root mean square; 3% of r²SCAN's gap). With the hydroxyl, 13 r²SCAN levels differed in VASP by 0.02 eV (2% of the gap), and 11 lay on average 0.57 eV over the RPA's, HSE06's 0.36 over, DD-PBE0's 0.04 under and HISS's 0.06 over (19, 12, 1 and 2% of G₀W₀'s gap). The correction for images puts its whole charge at the H, which by a model of two point charges lowers its level by about 0.02 eV.", "lab_check": "We found no measured thermodynamic level or formation energy of this defect in an amorphous film, so those and their trends with composition are unchecked. r²SCAN and HSE06 make H a shallow donor in crystalline ZnO, In₂O₃ and β-Ga₂O₃, as H or muonium is observed to be, while DD-PBE0 and HISS put its (+1/−1) level 0.3 eV under β-Ga₂O₃'s conduction edge. In dense amorphous InGaZnO₄ each method makes the lowest H⁺ stabler than the lowest H⁻ up to the conduction edge, in all eight cells, and in HSE06 no neutral atom was stable at any of 58 sites, as measured carriers and muons imply. A hydroxyl beside two trapped electrons, which was searched after that check, is stabler than the cell's lowest H⁺ at the edge in one of them in DD-PBE0 and HISS, and in none in r²SCAN or HSE06. With no bar set, H⁻'s filled level there (at the 50 or so sites where it stood out from the valence band) was on average 27% shallower in HSE06 than a measured state that grows with H but may be OH's, and 3 to 6% deeper in HISS and DD-PBE0. Five of hydrogen's harmonic wavenumbers in crystalline ZnO and In₂O₃ were 5.3% from measured ones in r²SCAN (root mean square, with the stretches' anharmonicity taken out), which just misses our bar of 5%. HSE06's gap of amorphous InGaZnO₄ is 21% under measured ones, and DD-PBE0's and HISS's are 8 to 9% over.", "cell": {"atoms": "In24 Zn48 O84", "side_Å": 12.61, "film's_density_g/cm³": 6.17}, "site": "cell 6, site 146, an O that was chosen at random, apart from its cell's others", "cell's_gap_eV": {"r²SCAN": 1.11, "HSE06": 2.24, "DD-PBE0": 2.92, "HISS": 3.13, "HSE06, relaxed": 2.27}, "calculated_static_permittivity_in_the_correction": 14.1, "charges": [{"charge": "+1", "starting_structures": "55, of which 11 went to another place or bonding", "hydrogen_is": "a hydroxyl", "hydrogen": [{"nearest_O_Å": 0.97, "next_O_Å": 2.24, "between_those_O_Å": 3.04, "nearest_O's_metals": "In at 2.17 Å (5 O), In at 2.33 Å (6 O), In at 2.34 Å (5 O)", "Bader_charge_e": 0.57}], "from_the_chosen_site_Å": 3.73, "film's_change": {"furthest_move": "O by 1.26 Å", "move_over_0.5_Å": "2 O, 1 Zn and 1 In", "bonds_broken": "1 In–O and 2 Zn–O", "bonds_made": "1 In–O and 1 Zn–O"}, "atoms_within_3.5_Å_xyz": "H 0.00 0.00 0.00; O -0.51 -0.65 -0.52; O -0.21 2.10 0.74; O 1.39 -1.08 1.41; In -0.87 0.65 -2.22; In 0.57 0.72 2.32; In 1.20 -2.24 -0.35; In -2.62 -0.53 0.47; O 1.25 0.88 -2.27; O -1.51 0.12 2.28; O -2.86 -0.31 -1.75; O -3.04 1.70 0.36", "H's_wavenumbers_cm⁻¹": [3658, 838, 762], "formation_energy_eV": {"r²SCAN": -0.84, "HSE06": -0.64, "DD-PBE0": -0.34, "HISS": -0.33, "HSE06, relaxed": -0.62}, "of_which_the_images'_correction_in_r²SCAN_eV": 0.11, "a_lower_form_one_hop_away": {"hop": "the proton moves to another O", "barrier_in_r²SCAN_eV": 0.37, "formation_energy_eV": {"r²SCAN": -0.97, "HSE06": -0.76, "DD-PBE0": -0.46, "HISS": -0.39}}, "to_add_for_a_free_energy_eV": {"for its H, against 0.05 bar of H₂": {"100 °C": 0.44}}}, {"charge": "0", "searched_without": "any start from the hydroxyl beside trapped electrons, which with one electron may be a form too, and the lowest", "starting_structures": "2, of which 2 gave electrons to the conduction band", "no_form": "r²SCAN found none here, and the hybrids weren't tried."}, {"charge": "−1", "searched_as": "H⁻ on metal", "starting_structures": "45, of which 3 went to another place or bonding and 13 gave electrons to the conduction band", "hydrogen_is": "H on metal", "hydrogen": [{"nearest_O_Å": 2.514, "its_metals": "In at 1.88 Å (4 O), Zn at 2.00 Å (4 O), In at 2.24 Å (5 O)", "Bader_charge_e": -0.46}], "from_the_chosen_site_Å": 2.63, "film's_change": {"furthest_move": "O by 1.21 Å", "move_over_0.5_Å": "1 O", "bonds_broken": "1 In–O", "bonds_made": "1 In–O"}, "atoms_within_3.5_Å_xyz": "H 0.00 0.00 0.00; In 1.52 -0.68 0.88; Zn -1.05 -1.70 0.09; In -0.38 2.12 -0.61; O -0.34 2.01 1.47; O -1.35 -1.19 -1.79; O 2.18 -0.84 -1.12; O 0.20 -2.21 1.58; O -2.53 1.27 -0.31; O -2.38 -1.05 1.45; O 1.71 2.37 -0.93; In -0.01 -0.45 -3.16; O -0.73 1.65 -2.64; In -2.28 1.19 1.91; O 1.68 0.31 2.73; Zn 2.65 0.85 -1.89; Zn -2.99 -0.17 -1.60", "H's_wavenumbers_cm⁻¹": [1304, 829, 689], "highest_filled_Kohn–Sham_level_with_over_8%_on_H,_where_near_or_over_the_valence_edge_eV": {"r²SCAN": -0.63, "HSE06": -1.53, "DD-PBE0": -2.2, "HISS": -2.3, "HSE06, relaxed": -1.53}, "formation_energy_eV": {"r²SCAN": 1.73, "HSE06": 1.59, "DD-PBE0": 1.28, "HISS": 1.28, "HSE06, relaxed": 1.56}, "of_which_the_images'_correction_in_r²SCAN_eV": 0.1, "a_lower_form_one_hop_away": {"hop": "H moves among the metals", "barrier_in_r²SCAN_eV": 0.35, "formation_energy_eV": {"r²SCAN": 1.5, "HSE06": 1.41, "DD-PBE0": 1.1, "HISS": 1.1}}, "to_add_for_a_free_energy_eV": {"for its H, against 0.05 bar of H₂": {"100 °C": 0.29, "250 °C": 0.41}}}, {"charge": "−1", "searched_as": "a hydroxyl beside two trapped electrons", "starting_structures": "94, of which 4 trapped their charge elsewhere in the film, 67 gave electrons to the conduction band and 11 went to another place or bonding", "hydrogen_is": "a hydroxyl", "hydrogen": [{"nearest_O_Å": 0.968, "next_O_Å": 2.38, "between_those_O_Å": 2.95, "nearest_O's_metals": "In at 2.22 Å (6 O), In at 2.23 Å (6 O)", "Bader_charge_e": 0.54}], "trapped_electrons": {"of_the_highest_filled_level": "In with 3 O has 22% (and gains 0.87 e), Zn with 3 O has 12% (and gains 0.30 e)", "closest_of_those_metals": "In–Zn at 2.61 Å, against 3.08 in the perfect film"}, "from_the_chosen_site_Å": 2.78, "film's_change": {"furthest_move": "O by 2.26 Å", "move_over_0.5_Å": "4 O, 1 In and 4 Zn", "bonds_broken": "2 In–O and 4 Zn–O", "bonds_made": "1 In–O and 5 Zn–O"}, "atoms_within_3.5_Å_xyz": "H 0.00 0.00 0.00; O 0.17 -0.40 0.86; O -0.28 2.36 -0.07; In -0.16 1.42 2.09; In 2.40 -0.39 0.91; In -1.38 -2.22 -0.87; O -1.62 -0.53 -2.26; In -1.37 1.65 -1.88; O 2.60 1.06 -0.89; O 1.93 1.65 1.71; O -2.88 1.33 -0.35; O 2.48 -2.06 -0.27; O 0.64 1.52 -2.80; Zn 1.10 -2.77 -1.45; In 1.76 2.80 -0.10; O -2.21 1.22 2.33", "H's_wavenumbers_cm⁻¹": [3716, 708, 663], "trapped_electrons'_Kohn–Sham_level_eV": {"r²SCAN": -0.61, "HSE06": -1.32, "DD-PBE0": -1.98, "HISS": -1.9, "HSE06, relaxed": -1.36}, "formation_energy_eV": {"r²SCAN": 1.41, "HSE06": 1.17, "DD-PBE0": 0.87, "HISS": 0.98, "HSE06, relaxed": 1.13}, "of_which_the_images'_correction_in_r²SCAN_eV": 0.03, "relaxed_at_+1,_in_r²SCAN_at_the_lower_cutoff": {"over_the_form_given_at_+1_eV": 2.35, "film's_furthest_atom_from_its_first_place_Å": 2.29}}], "level_(+1/−1)_from_the_conduction_edge_eV": {"r²SCAN": 1.12, "HSE06": 0.9, "DD-PBE0": 0.6, "HISS": 0.65, "HSE06, relaxed": 0.87}, "that_level_with_each_form_at_−1_eV": {"searched as H⁻ on metal": {"r²SCAN": 1.29, "HSE06": 1.11, "DD-PBE0": 0.81, "HISS": 0.8, "HSE06, relaxed": 1.09}, "searched as a hydroxyl beside two trapped electrons": {"r²SCAN": 1.12, "HSE06": 0.9, "DD-PBE0": 0.6, "HISS": 0.65, "HSE06, relaxed": 0.87}}, "that_level_with_the_lower_forms_one_hop_away_eV": {"r²SCAN": 1.19, "HSE06": 0.96, "DD-PBE0": 0.66, "HISS": 0.69}, "stable_charge_at_the_conduction_edge,_before_any_hop": {"r²SCAN": "+1", "HSE06": "+1", "DD-PBE0": "+1", "HISS": "+1", "HSE06, relaxed": "+1"}, "those_methods_agree_on_it": true, "notes": ["At charge +1, it settled outside the places or the bonding that were searched, and the values are for where it went.", "At charge +1, the film doesn't go back once the defect is undone, but in r²SCAN stays 0.09 eV over where it began.", "In the second form at −1, the film doesn't go back once the defect is undone, but in r²SCAN stays 1.96 eV over where it began."], "note_on_the_runs": "A run of rough relaxations has up to four, with the time of all and the steps of the longest.", "run_times": ["rough r²SCAN relaxations of a search, in our DFT code, 28 runs (156 to 157 atoms): 31 to 443 s each on 8 vCPUs (AMD EPYC, Intel Xeon).", "relaxations with a learned potential, and not DFT, 2 runs (157 atoms): 6 to 7 s each on one shared H100.", "rough r²SCAN relaxations of a search, in our DFT code, 30 runs (156 to 157 atoms): 70 to 2,871 s each on 4 vCPUs (AMD EPYC, Intel Xeon).", "r²SCAN relaxation and single point, in our DFT code, 5 runs (156 to 157 atoms): 146 to 505 s each on 8 vCPUs (AMD EPYC, Intel Xeon).", "single points in HSE06, DD-PBE0, HISS, with the search for lower states, in our DFT code, 2 runs (157 atoms): 38 to 40 s each on one H100.", "HSE06 relaxation and single point, in our DFT code, 2 runs (157 atoms): 22 to 25 s each on one H100.", "r²SCAN force constants by finite differences, in our DFT code, 3 runs (157 atoms): 155 to 893 s each on 8 vCPUs (AMD EPYC, Intel Xeon).", "the molecule H₂ in each method, in our DFT code (2 atoms): 80 s on one H200.", "single points in HSE06, DD-PBE0, HISS, with the search for lower states, in our DFT code (157 atoms): 1,149 s on 16 vCPUs (Intel Xeon).", "HSE06 relaxation and single point, in our DFT code (157 atoms): 372 s on 16 vCPUs (AMD EPYC).", "r²SCAN relaxation and single point, in our DFT code (156 atoms): 10 s on one H200.", "single points in HSE06, DD-PBE0, HISS, with the search for lower states, in our DFT code (156 atoms): 33 s on one H200.", "HSE06 relaxation and single point, in our DFT code (156 atoms): 28 s on one H200.", "single points in r²SCAN, HSE06, DD-PBE0, HISS, with the search for lower states, in our DFT code (156 atoms): 98 s on one H200.", "single points in HSE06, with the search for lower states, in our DFT code (156 atoms): 31 s on one H200."]}